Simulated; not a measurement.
{"formula": "La2ZnSnO6", "space_group": "R-3", "property": "surface energy and band edges", "of": {"face": "(1 0 -1 4)", "termination": "2 O, with La2ZnSnO2 at 1.17 Å beneath it as cut"}, "method": {"name": "r²SCAN on a slab, with HSE06 for the band edges that are marked so", "program": "dft", "known_error": "In our tests on ten faces, ionisation energies were on average 0.4 eV off in HSE06 and 0.8 in r²SCAN, and up to 1.1 and 1.7 too low (MgO), and seven faces' affinities 0.3 and 0.4 eV off on average, and up to 0.9 and 1.2; the surface energy is untested."}, "notes": ["The band edges are the crystal's own, and leave out the face's states in the gap.", "The cut breaks 17.3 La–O (2.85 to 2.88 Å), 4.3 Sn–O (2.05 Å) and 4.3 Zn–O (2.09 Å) bonds per nm², for the two new faces together.", "The slab is bare and stoichiometric. A learned potential (PET-OMat) chose its cut and starting positions, from which r²SCAN relaxed it, with its middle held. A reconstruction may have been missed.", "The values leave out spin–orbit coupling.", "The remaining notes are on the crystal's structure and ground state.", "The gap in r²SCAN is typically 20 to 30% too narrow, by our tests."], "structure": {"cell": {"a": 5.743, "c": 13.698}, "sites": [["La", "6c", 0, 0, 0.2499], ["Zn", "3a", 0, 0, 0], ["Sn", "3b", 0, 0, 0.5], ["O", "18f", 0.0057, 0.4165, 0.2503]], "relaxed_in": "r²SCAN", "starting_structure": "a calculated one from the Alexandria database", "slab": {"atoms": 60, "thickness_A": 16.9, "surface_cell": {"a": 5.74, "b": 8.05, "gamma": 90.0}}}, "values": {"surface_energy_J_per_m2": 1.09, "ionisation_energy_eV": 6.13, "electron_affinity_eV": 2.38, "ionisation_energy_hse06_eV": 6.87, "electron_affinity_hse06_eV": 2.07, "gap_at_face_eV": 2.87, "empty_surface_states_below_conduction_bottom_eV": 0.88, "tensile_surface_stress_averaged_over_directions_N_per_m": 1.5, "outer_atoms_move_out_from_slab_middle_A": {"O": -0.19}}, "ground_state": {"method": "r²SCAN", "program": "dft", "energy_above_hull_meV_per_atom": 38, "magnetic_order": "none"}, "run_times": {"this_property": ["The learned potential PET-OMat, first guess at the structure, which DFT may not use (10 atoms): 7 s on 4 vCPUs (Intel Xeon).", "The learned potential PET-OMat, screening and relaxations of candidate slabs, 3 runs (at most 128 atoms): from 84 s (1 face) to 7.8 min (13 faces) on 16 vCPUs, summing to 11 min.", "r²SCAN relaxation in a fixed cell, 6 runs (6 k-points, cell with vacuum): from 15 s (40 atoms, 5 steps) to 58 s (100 atoms, 7 steps) on 16 vCPUs, summing to 3.0 min.", "r²SCAN single point, 10 runs: from 8 s (40 atoms, 6 k-points, cell with vacuum) to 78 s (100 atoms, 12 k-points, cell with vacuum) on 16 vCPUs, summing to 3.5 min.", "r²SCAN single point, 2 runs (10 atoms, 108 k-points): 9 to 15 s each on 4 vCPUs.", "r²SCAN single point with band energies, 3 runs (12 k-points, cell with vacuum): from 54 s (60 atoms, bands at 29 k-points) to 90 s (100 atoms, bands at 22 k-points) on 16 vCPUs (AMD EPYC), summing to 3.4 min.", "r²SCAN single point with band energies, 2 runs (10 atoms, bands at 1 k-point): 4 s (50 k-points) and 5 s (4×4×4 k-mesh) on 4 vCPUs (AMD EPYC).", "HSE06 single point, 4 runs: from 8 s (10 atoms, 50 k-points) to 89 s (40 atoms, 6 k-points, cell with vacuum) on 16 vCPUs, summing to 4.0 min.", "Together these used 6.6 vCPU-hours.", "These runs were for 3 cuts of its faces together."]}}